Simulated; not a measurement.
{"formula": "Pb(AsF6)F", "space_group": "P-1", "property": "band gap", "method": {"name": "HSE06, without phonons or spin–orbit coupling, but for the values that name the coupling", "program": "dft", "known_error": "In our tests on ten halides of Tl or Pb, HSE06 without spin–orbit coupling missed the measured gap by 0.3 eV on average, either way."}, "notes": ["The change that spin–orbit coupling makes to the gap is from HSE06 made self-consistent with it.", "In our tests on five halides of Tl or Pb, HSE06's gap with the coupling was 0.4 to 1.0 eV narrower than the measured one.", "Coordinates of k are in the reciprocal axes of the conventional cell."], "structure": {"cell": {"a": 4.608, "b": 7.194, "c": 7.355, "alpha": 106.36, "beta": 101.82, "gamma": 90.48}, "sites": [["Pb", "2i", 0.1753, 0.3466, 0.2914], ["As", "2i", 0.3508, 0.1868, 0.7858], ["F", "2i", 0.0702, 0.063, 0.8395], ["F", "2i", 0.1261, 0.185, 0.563], ["F", "2i", 0.2106, 0.4062, 0.8941], ["F", "2i", 0.2807, 0.5753, 0.5892], ["F", "2i", 0.3684, 0.6877, 0.2668], ["F", "2i", 0.4266, 0.8002, 0.9886], ["F", "2i", 0.4831, 0.9678, 0.6798]], "relaxed_in": "r²SCAN+rVV10", "starting_structure": "a measured one from the Crystallography Open Database"}, "values": {"band_gap_eV": 6.03, "gap_type": "indirect", "valence_top_at": "Γ", "conduction_bottom_at": "zone-boundary point k = (0, 0.5, −0.5)", "least_direct_gap_eV": 6.07, "least_direct_gap_at": "zone-boundary point k = (0, 0.5, −0.5)", "band_gap_with_spin_orbit_eV": 5.87, "least_direct_gap_with_spin_orbit_eV": 5.91}, "ground_state": {"method": "r²SCAN+rVV10", "program": "dft", "energy_above_hull_meV_per_atom": 0, "band_gap_eV": 5.01, "band_gap_with_spin_orbit_eV": 4.88, "magnetic_order": "none"}, "run_times": {"this_property": ["HSE06 single point with band energies, 2 runs (18 atoms): 15 s (16 k-points, bands at 1 k-point) and 22 s (24 k-points, bands at 5 k-points) on 16 vCPUs (AMD EPYC).", "HSE06+SOC single point with band energies (18 atoms, 16 k-points, bands at 1 k-point): 2.1 min on 16 vCPUs (AMD EPYC).", "Together these used 43 vCPU-minutes."]}}